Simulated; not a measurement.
{"formula": "K3AgF6", "space_group": "P2_1/c", "property": "electric field gradients and quadrupole couplings", "method": {"name": "r²SCAN", "program": "dft", "known_error": "In our tests on 74 crystals, none a known magnet or with a U, 83 quadrupole couplings lay typically 10% from the measured ones, but small ones can be far off, and in four salts with nearly degenerate d orbitals Fe's Mössbauer splittings were mostly 1.6 to 3 times too large."}, "notes": ["The gradients are for atoms at rest. Vzz is the tensor's principal value of largest size. A coupling is the size of eQVzz/h, for the isotope's tabulated quadrupole moment Q (Stone, IAEA, INDC(NDS)-0833, 2021). A site's number counts its element's sites in the structure's order.", "The gradients are those of the magnetic state, whose order, uneven filling of the orbitals or slight distortion can give a site a gradient or an asymmetry that the structure's symmetry forbids. Where it makes a site's atoms differ, the largest is given. An NQR line leaves out the hyperfine field of that order, which would split it.", "The remaining notes are on the crystal's structure and ground state.", "r²SCAN can choose the wrong magnetic order, or give one to a crystal that really has none."], "caution": "The crystal's structure or ground state is in some doubt; see the notes after the results.", "structure": {"cell": {"a": 6.149, "b": 6.458, "c": 10.684, "beta": 124.81}, "sites": [["K", "2a", 0, 0, 0], ["K", "4e", 0.2281, 0.0594, 0.7474], ["Ag", "2d", 0.5, 0, 0.5], ["F", "4e", 0.1785, 0.1773, 0.4514], ["F", "4e", 0.2645, 0.7347, 0.4334], ["F", "4e", 0.3879, 0.0495, 0.2786]], "relaxed_in": "r²SCAN", "starting_structure": "a calculated one from the Alexandria database"}, "values": {"sites": {"K1": {"Vzz_1e21_V_per_m2": -0.79, "asymmetry": 0.7, "Vzz_axis": "at 41° to its shortest bond (to F)", "isotope": "39K", "quadrupole_coupling_size_MHz": 1.16, "highest_NQR_line_MHz": 0.624}, "K2": {"Vzz_1e21_V_per_m2": -1.3, "asymmetry": 0.8, "Vzz_axis": "at 76° to its shortest bond (to F)", "isotope": "39K", "quadrupole_coupling_size_MHz": 1.89, "highest_NQR_line_MHz": 1.04}, "Ag": {"Vzz_1e21_V_per_m2": 0.59, "asymmetry": 0.62}, "F1": {"Vzz_1e21_V_per_m2": 12.9, "asymmetry": 0.07}, "F2": {"Vzz_1e21_V_per_m2": 13.1, "asymmetry": 0.07}, "F3": {"Vzz_1e21_V_per_m2": 13.1, "asymmetry": 0.03}}}, "ground_state": {"method": "r²SCAN", "program": "dft", "energy_above_hull_meV_per_atom": 0, "magnetic_order": "ferromagnetic", "kind_of_order_is_decided_in_this_method": false}, "notes_on_the_results": {"notes": ["The remaining notes are on the crystal's structure and ground state.", "The magnetic order is undecided, since the lowest states are too close to rank with confidence.", "The gap depends on the order: in r²SCAN and on the same k-points, another state, with opposed spins and no net moment, has a gap that is 0.11 eV wider.", "Without a U, the gap in r²SCAN of a compound with moments on an open d shell can be several times too narrow."]}, "run_times": {"this_property": ["r²SCAN single point with electric field gradients (20 atoms, 108 k-points, spin-polarised): 25 s on 16 vCPUs (AMD EPYC)."]}}